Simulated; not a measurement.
{"formula": "Pd5AuSb", "space_group": "P4/mmm", "property": "Mössbauer parameters", "of": {"nucleus": "197Au"}, "method": {"name": "r²SCAN", "program": "dft", "known_error": "Those of linear gold(I) were 11 to 38% too small, and those of square-planar gold(III) up to 1.9 mm/s off, most of all where the measured one is near zero."}, "notes": ["Spin–orbit coupling is left out, which can move the gradients at and beside Au and Sb. In our tests it moved some heavy elements' by next to nothing, and Bi's in Bi₂Se₃ by over half."], "caution": "Some of these results are doubtful; see the notes after them.", "structure": {"cell": {"a": 4.015, "c": 7.398}, "sites": [["Pd", "1a", 0, 0, 0], ["Pd", "4i", 0, 0.5, 0.2703], ["Au", "1c", 0.5, 0.5, 0], ["Sb", "1b", 0, 0, 0.5]], "relaxed_in": "r²SCAN", "starting_structure": "a calculated one from the Alexandria database"}, "values": {"sites": {"Au": {"isomer_shift_mm_per_s": null, "quadrupole_splitting_mm_per_s": 0.02}}}, "ground_state": {"method": "r²SCAN", "program": "dft", "energy_above_hull_meV_per_atom": 37, "magnetic_order": "none"}, "notes_on_the_results": {"notes": ["The parameters are for atoms at rest. Velocities are for the γ ray of 77.3 keV. The splitting has the sign of eQVzz, for the ground level's tabulated quadrupole moment Q of +547 mb (Stone, IAEA, INDC(NDS)-0833, 2021).", "At Au the isomer shift comes out as +0.99 mm/s.", "At Au, a coarser mesh of k-points changes the quadrupole splitting by 0.01 mm/s.", "So its gradient, in 10²¹ V/m², isn't given as a value: Vzz = +0.167 along c and η = 0.", "By Löwdin's projections in the DFT code, Au's d orbitals hold 9.72 electrons, and dxy + dx²−y² − (dxz + dyz)/2 − dz² is 0.00, with z along the axis of Vzz. These counts move charge from anions to cations, so they compare only between sites with like neighbours, and to about 0.03 electron. A positive imbalance makes Vzz more positive, but uneven p orbitals, which aren't counted, often outweigh it.", "The isomer shift is against a source in Pt, from the density at the nucleus by a straight line that is fitted to the measured shifts of 12 sites. It misses those by nearly a fifth of their range, so the shift isn't given as a value."]}, "run_times": {"this_property": ["r²SCAN single point with electric field gradients (7 atoms, 3,200 k-points): 32 s on 4 vCPUs (AMD EPYC).", "r²SCAN single point with electric field gradients on a coarser k-mesh as a check (7 atoms, 1,452 k-points): 90 s on 4 vCPUs (Intel Xeon).", "r²SCAN single point (7 atoms, 720 k-points): 19 s on 4 vCPUs (AMD EPYC).", "Together these used 9.4 vCPU-minutes."]}}